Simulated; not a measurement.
{"formula": "GaGeBr3", "space_group": "Cmcm", "property": "spin–orbit splittings at the band edges", "method": {"name": "r²SCAN with spin–orbit coupling", "program": "dft", "known_error": "In our tests on 11 semiconductors with no atom heavier than tellurium, r²SCAN's split-off energies were typically 5% under the measured ones (in Carrier and Wei, arXiv:cond-mat/0403409), while its gaps are usually too narrow, and its spin splittings have had only one test against measurement (Sakano et al., arXiv:1205.3005)."}, "notes": ["The bands, and so the gap, were made self-consistent with spin–orbit coupling, with no atom moved.", "The crystal has an inversion, which with time reversal keeps every level twofold, so no band's spins are split.", "Coordinates of k are in the reciprocal axes of the conventional cell.", "The remaining notes are on the crystal's structure and ground state.", "The gap of a halide in r²SCAN+rVV10 is typically 25 to 35% too narrow, by our tests."], "structure": {"cell": {"a": 4.054, "b": 13.206, "c": 10.425}, "sites": [["Ga", "4c", 0, 0.2543, 0.25], ["Ge", "4a", 0, 0, 0], ["Br", "4c", 0, 0.9259, 0.25], ["Br", "8f", 0, 0.3609, 0.558]], "relaxed_in": "r²SCAN+rVV10", "starting_structure": "a guess, made by putting other elements into a structure that a learned potential had relaxed, and scaling its cell"}, "values": {"r²SCAN_gap_without_the_coupling_eV": 2.02, "r²SCAN_gap_with_the_coupling_eV": 2.0, "valence_top_at": "near k = (0.22, 0, 0)", "conduction_bottom_at": "zone-boundary point k = (0, 1, 0)", "valence_spin_splitting_meV": 0, "valence_spin_splitting_coefficient_α_eV_Å": 0, "conduction_spin_splitting_meV": 0, "conduction_spin_splitting_coefficient_α_eV_Å": 0}, "ground_state": {"method": "r²SCAN+rVV10", "program": "dft", "energy_above_hull_meV_per_atom": 199, "magnetic_order": "none"}, "notes_on_the_results": {"notes": ["Without the coupling, neither edge is a threefold level that lies clear of the other bands, so no split-off energy is given."]}, "run_times": {"this_property": ["r²SCAN single point, 2 runs (10 atoms): 9 s (48 k-points) and 17 s (162 k-points) on 4 vCPUs (Intel Xeon).", "r²SCAN single point with band energies, 3 runs (10 atoms, 48 k-points): from 11 s (bands at 11 k-points) to 18 s (bands at 52 k-points) on 4 vCPUs (Intel Xeon), summing to 41 s.", "r²SCAN+SOC single point with band energies (10 atoms, 48 k-points, with a search for the band edges over many further k-points): 15 s on 16 vCPUs (Intel Xeon).", "Together these used 8.5 vCPU-minutes."]}}